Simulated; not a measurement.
{"formula": "PbO2", "space_group": "Pbcn", "property": "pair of antisites", "of": {"defect": "O and Pb on each other's sites", "charge": 0}, "method": {"name": "r²SCAN supercell, relaxed in a fixed cell", "program": "dft", "known_error": "It wasn't checked against measurement; in seven tests a larger cell changed it by up to 0.34 eV, and may change it by more where the two atoms aren't neighbours or leave their sites."}, "notes": ["The values leave out spin–orbit coupling."], "caution": "The crystal's structure or ground state is in some doubt; see the notes after the results.", "structure": {"cell": {"a": 5.044, "b": 5.949, "c": 5.479}, "sites": [["Pb", "4c", 0, 0.179, 0.25], ["O", "8d", 0.2325, 0.0958, 0.5722]], "relaxed_in": "r²SCAN", "starting_structure": "a measured one from the Crystallography Open Database"}, "values": {"energy_to_exchange_two_nearby_atoms_eV": null}, "ground_state": {"method": "r²SCAN", "program": "dft", "energy_above_hull_meV_per_atom": 0, "magnetic_order": "none"}, "notes_on_the_results": {"notes": ["Its energy isn't settled. The electrons or holes that it frees crowd the bands of so small a supercell, which can make its energy far too high. In a supercell of 48 atoms that repeats every 9.5 Å, the calculation gave 6.21 eV for the exchange of O–Pb (3.33 Å). A lone swap's energy in this crystal may be very different, so nothing here counts as a value.", "The remaining notes are on the crystal's structure and ground state.", "The ground state's bands, in r²SCAN, touch or overlap only slightly, and that functional can close a real gap."]}, "run_times": {"this_property": ["The learned potential PET-OMat, relaxations of a supercell with an antisite pair, 2 runs (48 atoms): 31 s (3 defect positions) and 35 s (1 defect position) on 16 vCPUs (AMD EPYC).", "r²SCAN relaxation in a fixed cell, 5 runs (48 atoms, 3×3×3 k-mesh): from 56 s (6 steps) to 2.9 min (23 steps) on 16 vCPUs (AMD EPYC), summing to 11 min.", "r²SCAN single point, 2 runs: 12 s (12 atoms, 864 k-points) and 4.3 min (48 atoms, 6×6×6 k-mesh) on 16 vCPUs (AMD EPYC).", "r²SCAN single point (12 atoms, 108 k-points): 10 s on 4 vCPUs (AMD EPYC).", "Together these used 4.4 vCPU-hours.", "Its runs, timed or not, include those on the perfect crystal."]}}